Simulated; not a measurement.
{"series": "Loss of Ph from MMe2Ph as a radical, in the gas", "what_changes": "the central atom, M", "about": "These values are gathered from the members' own records, and the series may have further members that aren't given here. A pair of members is compared in the methods that have both. The methods disagree on it if two put it in opposite orders, each by more than any stated margin, and it's otherwise too close to tell if one is within that margin. Signs are counted likewise. A percentage is null where the mean size is within the margin. Agreement between methods doesn't show that they're right.", "quantities": [{"quantity": "the reaction's enthalpy at 298 K, in kJ/mol", "methods_and_checks": ["Single points, in Gaussian bases, on PBE0-D3(BJ) structures, with shared vibrational and spin–orbit terms. CCSD(T) is in a triple-zeta basis, with MP2's correction to quadruple zeta. A member may never have been made. The check that follows covers only the members that are marked as within it. On 36 measured main-group bond enthalpies (nearly all to H, halogens or alkyls, and none of them to Ga or In), ωB97M-V is off by a mean of 10 kJ/mol (3.1%), and passes the marks that were set beforehand."], "members": [{"member": "BMe2Ph", "ωB97M-V": 492.8, "PBE0-D3(BJ)": 471.3, "r²SCAN-D4": 448.6, "ωB97M(2)": 494.1, "CCSD(T)": 486.0}, {"member": "AlMe2Ph", "ωB97M-V": 403.2, "PBE0-D3(BJ)": 375.2, "r²SCAN-D4": 361.5, "ωB97M(2)": 401.1, "CCSD(T)": 394.1}, {"member": "GaMe2Ph", "ωB97M-V": 365.8, "PBE0-D3(BJ)": 352.0, "r²SCAN-D4": 336.3, "ωB97M(2)": 373.1, "CCSD(T)": 371.2}, {"member": "InMe2Ph", "ωB97M-V": 315.0, "PBE0-D3(BJ)": 298.0, "r²SCAN-D4": 279.0, "ωB97M(2)": 318.9, "CCSD(T)": 314.6}, {"member": "PMe2Ph", "ωB97M-V": 356.4, "PBE0-D3(BJ)": 341.7, "r²SCAN-D4": 322.2, "ωB97M(2)": 360.9, "CCSD(T)": 351.2}, {"member": "AsMe2Ph", "ωB97M-V": 314.9, "PBE0-D3(BJ)": 307.1, "r²SCAN-D4": 288.7, "ωB97M(2)": 326.3, "CCSD(T)": 318.1}, {"member": "SbMe2Ph", "ωB97M-V": 290.9, "PBE0-D3(BJ)": 282.8, "r²SCAN-D4": 264.6, "ωB97M(2)": 300.9, "CCSD(T)": 294.1}, {"member": "BiMe2Ph", "ωB97M-V": 254.9, "PBE0-D3(BJ)": 248.9, "r²SCAN-D4": 231.7, "ωB97M(2)": 264.8, "CCSD(T)": 260.0}], "agreement": {"margin": 4.0, "all methods": {"on_each_member's_sign": {"agree": 8, "disagree": 0}, "on_each_pair's_order": {"agree": 27, "disagree": 0, "too_close_to_tell": 1}}, "PBE0-D3(BJ) against ωB97M-V": {"on_each_member's_sign": {"agree": 8, "disagree": 0}, "on_each_pair's_order": {"agree": 27, "disagree": 0, "too_close_to_tell": 1}, "mean_difference": -14.6, "mean_absolute_difference_as_percent_of_the_mean_size": 4.2, "mean_absolute_difference_in_changes_between_members_as_percent_of_their_mean_size": 10.3}, "r²SCAN-D4 against ωB97M-V": {"on_each_member's_sign": {"agree": 8, "disagree": 0}, "on_each_pair's_order": {"agree": 27, "disagree": 0, "too_close_to_tell": 1}, "mean_difference": -32.7, "mean_absolute_difference_as_percent_of_the_mean_size": 9.4, "mean_absolute_difference_in_changes_between_members_as_percent_of_their_mean_size": 10.7}, "ωB97M(2) against ωB97M-V": {"on_each_member's_sign": {"agree": 8, "disagree": 0}, "on_each_pair's_order": {"agree": 27, "disagree": 0, "too_close_to_tell": 1}, "mean_difference": 5.78, "mean_absolute_difference_as_percent_of_the_mean_size": 1.8, "mean_absolute_difference_in_changes_between_members_as_percent_of_their_mean_size": 6.6}, "CCSD(T) against ωB97M-V": {"on_each_member's_sign": {"agree": 8, "disagree": 0}, "on_each_pair's_order": {"agree": 27, "disagree": 0, "too_close_to_tell": 1}, "mean_difference": -0.575, "mean_absolute_difference_as_percent_of_the_mean_size": 1.4, "mean_absolute_difference_in_changes_between_members_as_percent_of_their_mean_size": 7.8}}}, {"quantity": "the length of the bond that breaks, in Å", "methods_and_checks": ["Relaxed in PBE0-D3(BJ), in the DFT code. On 33 measured gas-phase bond lengths, PBE0-D3(BJ) is off by a mean of 0.009 Å (0.5%), and passes the marks that were set beforehand."], "members": [{"member": "BMe2Ph", "PBE0-D3(BJ)": 1.563}, {"member": "AlMe2Ph", "PBE0-D3(BJ)": 1.953}, {"member": "GaMe2Ph", "PBE0-D3(BJ)": 1.955}, {"member": "InMe2Ph", "PBE0-D3(BJ)": 2.155}, {"member": "PMe2Ph", "PBE0-D3(BJ)": 1.829}, {"member": "AsMe2Ph", "PBE0-D3(BJ)": 1.956}, {"member": "SbMe2Ph", "PBE0-D3(BJ)": 2.15}, {"member": "BiMe2Ph", "PBE0-D3(BJ)": 2.242}]}]}